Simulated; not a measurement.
{"formula": "Ru3S8", "space_group": "R-3", "property": "band gap", "method": {"name": "HSE06, without phonons or spin–orbit coupling", "program": "dft", "known_error": "In our tests HSE06 closed several narrow gaps, of up to 0.3 eV, and an optical one of 0.75 eV. A zero can also be false where the real crystal has a lower symmetry."}, "notes": ["The calculation keeps the crystal's symmetry, so it could miss a gap that needs orbitals or charges to order, or atoms to pair."], "structure": {"cell": {"a": 8.078, "c": 9.709}, "sites": [["Ru", "9d", 0.5, 0, 0.5], ["S", "6c", 0, 0, 0.1127], ["S", "18f", 0.0253, 0.2742, 0.3652]], "relaxed_in": "r²SCAN", "starting_structure": "a calculated one from the Alexandria database"}, "values": {"band_gap_eV": 0.0}, "ground_state": {"method": "r²SCAN", "program": "dft", "energy_above_hull_meV_per_atom": 84, "band_gap_eV": 0.0, "magnetic_order": "none"}, "run_times": {"this_property": ["HSE06 single point with band energies (11 atoms, 81 k-points, bands at 4 k-points): 29 s on 16 vCPUs (AMD EPYC).", "HSE06 single point (11 atoms, 81 k-points): 15 s on 16 vCPUs (AMD EPYC).", "Together these used 12 vCPU-minutes."]}}